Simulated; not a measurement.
{"formula": "Y3BiO6", "space_group": "Cmc2_1", "property": "phonon spectrum", "method": {"name": "harmonic phonons by finite displacements in r²SCAN", "program": "Our DFT code for the forces and phonopy 4.13 for the interpolation, with our own scripts for the force constants and sums", "known_error": "In our tests of r²SCAN, 11 of 136 crystals with a measured structure had an imaginary mode, and in 7 crystals whose lowest mode was at 20i to 73i cm⁻¹, VASP's lay within 9 cm⁻¹ of it."}, "notes": ["The force constants are from frozen waves at 6 distinct wavevectors, on a superlattice that is at least 11 Å across.", "The LO–TO splitting is from Born charges and ε∞ found by perturbation theory in our DFT code with r²SCAN.", "The optical frequencies at Γ are without the shift of the longitudinal modes.", "The zone's boundary is listed only where a wave doubles the cell.", "The dispersion's lines are in the reciprocal axes of the conventional cell, and run from Γ up to the wave that doubles the primitive cell. A point with * is interpolated, which is least sure for the lowest branches, and can make a real mode imaginary. At ζ = 0 the longitudinal modes have their shift for that direction.", "A negative frequency is an imaginary one.", "Wavevectors q are in the reciprocal axes of the conventional cell. After ≡ comes the shortest equivalent one.", "The vibrations are calculated without spin–orbit coupling, which can shift them with such heavy atoms.", "The remaining notes are on the crystal's structure and ground state.", "With spin–orbit coupling a gap in r²SCAN is usually too narrow, so it needn't be nearer the real one than the gap without."], "caution": "Some of these results are doubtful; see the notes after them.", "values": {"has_imaginary_modes": true, "most_imaginary_frequency_cm-1": -72, "most_imaginary_at": "q = (1, 0, 0) ≡ (0, 1, 0)", "highest_frequency_cm-1": 611, "optical_frequencies_at_gamma_cm-1": [-67, 64, 72, 95, 109, 115, 115, 128, 137, 142, 154, 156, 162, 170, 174, 175, 188, 199, 219, 223, 231, 235, 246, 247, 267, 269, 277, 280, 283, 293, 294, 304, 317, 324, 330, 344, 350, 359, 360, 365, 377, 401, 402, 404, 414, 414, 421, 452, 468, 473, 494, 503, 532, 542, 553, 554, 575], "highest_longitudinal_frequency_at_gamma_cm-1": 609, "frequencies_at_zone_boundary_cm-1": {"q = (1, 0, 0) ≡ (0, 1, 0)": [-72, 26, 71, 73, 85, 92, 94, 95, 107, 109, 112, 145, 146, 158, 163, 167, 188, 189, 190, 192, 198, 211, 216, 222, 222, 232, 232, 242, 258, 263, 286, 297, 306, 310, 315, 322, 323, 325, 344, 352, 357, 369, 373, 382, 388, 400, 418, 434, 439, 439, 456, 464, 470, 523, 535, 537, 547, 556, 560, 611], "q = (0, 0, 1/2)": [-29, -29, 66, 66, 84, 84, 101, 101, 112, 112, 119, 119, 144, 144, 170, 170, 174, 174, 189, 189, 203, 203, 232, 232, 240, 240, 248, 248, 271, 271, 271, 271, 315, 315, 319, 319, 340, 340, 371, 371, 374, 374, 382, 382, 401, 401, 418, 418, 437, 437, 438, 438, 507, 507, 531, 531, 554, 554, 573, 573], "q = (1/2, 1/2, 0)": [-27, -26, 59, 62, 77, 78, 103, 104, 109, 124, 139, 140, 146, 150, 163, 164, 165, 170, 186, 196, 200, 211, 216, 226, 231, 238, 256, 261, 268, 277, 287, 295, 300, 307, 309, 312, 327, 332, 339, 350, 365, 366, 366, 384, 398, 409, 417, 420, 424, 452, 461, 462, 469, 518, 529, 535, 550, 557, 569, 600], "q = (1, 0, 1/2)": [-22, -22, 90, 90, 103, 103, 105, 105, 125, 125, 129, 129, 147, 147, 154, 154, 174, 174, 197, 197, 203, 203, 209, 209, 230, 230, 255, 255, 256, 256, 310, 310, 318, 318, 324, 324, 347, 347, 350, 350, 371, 371, 379, 379, 400, 400, 404, 404, 435, 435, 440, 440, 499, 499, 539, 539, 546, 546, 579, 579], "q = (1/2, 1/2, 1/2)": [-15, -15, 78, 78, 98, 98, 107, 107, 121, 121, 131, 131, 150, 150, 159, 159, 175, 175, 189, 189, 208, 208, 224, 224, 236, 236, 260, 260, 270, 270, 291, 291, 309, 309, 327, 327, 334, 334, 353, 353, 358, 358, 384, 384, 406, 406, 414, 414, 433, 433, 449, 449, 499, 499, 537, 537, 552, 552, 571, 571]}, "dispersion_cm-1": {"(ζ, 0, 0)": {"ζ = 0": [-67, 0, 0, 0, 67, 72, 95, 109, 115, 115, 128, 137, 142, 154, 156, 162, 170, 174, 175, 188, 210, 219, 223, 231, 235, 247, 253, 267, 269, 277, 281, 293, 294, 304, 317, 323, 324, 344, 348, 350, 359, 365, 369, 377, 401, 404, 408, 414, 414, 452, 468, 473, 494, 503, 503, 542, 553, 554, 575, 596], "ζ = 1/2*": [-34, -26, 38, 56, 84, 90, 97, 106, 119, 125, 131, 132, 135, 147, 161, 169, 172, 179, 187, 196, 205, 208, 209, 221, 228, 235, 259, 262, 270, 282, 285, 303, 309, 313, 314, 319, 322, 327, 338, 341, 350, 358, 372, 378, 396, 412, 416, 422, 428, 452, 461, 468, 472, 507, 532, 538, 550, 560, 565, 602], "ζ = 1": [-72, 26, 71, 73, 85, 92, 94, 95, 107, 109, 112, 145, 146, 158, 163, 167, 188, 189, 190, 192, 198, 211, 216, 222, 222, 232, 232, 242, 258, 263, 286, 297, 306, 310, 315, 322, 323, 325, 344, 352, 357, 369, 373, 382, 388, 400, 418, 434, 439, 439, 456, 464, 470, 523, 535, 537, 547, 556, 560, 611]}, "(0, ζ, 0)": {"ζ = 0": [-67, 0, 0, 0, 64, 72, 96, 109, 115, 115, 128, 137, 142, 154, 159, 161, 170, 174, 176, 188, 199, 219, 224, 235, 240, 246, 247, 267, 270, 277, 280, 283, 294, 299, 304, 317, 330, 344, 346, 359, 360, 365, 377, 397, 402, 404, 405, 414, 421, 452, 466, 473, 494, 503, 531, 532, 542, 554, 560, 609], "ζ = 1/2*": [-70, 23, 39, 72, 75, 85, 89, 103, 113, 115, 125, 128, 149, 157, 158, 166, 172, 181, 186, 189, 201, 215, 217, 224, 239, 240, 248, 251, 266, 268, 280, 290, 291, 299, 306, 321, 333, 333, 349, 358, 369, 371, 383, 386, 392, 399, 412, 420, 428, 443, 462, 463, 477, 523, 532, 537, 544, 556, 558, 610], "ζ = 1": [-72, 26, 71, 73, 85, 92, 94, 95, 107, 109, 112, 145, 146, 158, 163, 167, 188, 189, 190, 192, 198, 211, 216, 222, 222, 232, 232, 242, 258, 263, 286, 297, 306, 310, 315, 322, 323, 325, 344, 352, 357, 369, 373, 382, 388, 400, 418, 434, 439, 439, 456, 464, 470, 523, 535, 537, 547, 556, 560, 611]}, "(0, 0, ζ)": {"ζ = 0": [-67, 0, 0, 0, 64, 78, 95, 109, 115, 115, 128, 137, 142, 155, 156, 161, 170, 174, 175, 199, 215, 223, 229, 231, 235, 246, 262, 268, 269, 277, 280, 283, 293, 304, 306, 323, 330, 344, 350, 353, 359, 360, 374, 401, 402, 404, 413, 414, 421, 451, 468, 473, 494, 497, 532, 540, 542, 553, 575, 589], "ζ = 1/4*": [-56, 20, 38, 65, 75, 87, 93, 110, 113, 117, 118, 130, 139, 153, 155, 165, 168, 180, 191, 203, 205, 212, 234, 239, 240, 245, 259, 263, 264, 269, 278, 284, 297, 299, 312, 326, 333, 339, 344, 359, 366, 372, 372, 395, 397, 402, 417, 420, 424, 446, 453, 463, 497, 510, 530, 538, 539, 560, 572, 584], "ζ = 1/2": [-29, -29, 66, 66, 84, 84, 101, 101, 112, 112, 119, 119, 144, 144, 170, 170, 174, 174, 189, 189, 203, 203, 232, 232, 240, 240, 248, 248, 271, 271, 271, 271, 315, 315, 319, 319, 340, 340, 371, 371, 374, 374, 382, 382, 401, 401, 418, 418, 437, 437, 438, 438, 507, 507, 531, 531, 554, 554, 573, 573]}}, "density_of_states": {"bin_width_cm-1": 40, "percent_of_modes": [1, 3, 9, 9, 9, 9, 8, 7, 10, 7, 8, 5, 3, 7, 3, 0], "percent_imaginary": 2.1}, "mean_frequency_cm-1": null, "zero_point_energy_meV_per_atom": null, "vibrational_entropy_J_per_K_mol_atoms": null, "isochoric_heat_capacity_J_per_K_mol_atoms": null}, "structure": {"cell": {"a": 8.876, "b": 11.233, "c": 5.795}, "sites": [["Y", "4a", 0, 0.0999, 0], ["Y", "8b", 0.1956, 0.3942, 0.0501], ["Bi", "4a", 0, 0.3213, 0.5672], ["O", "4a", 0, 0.2788, 0.165], ["O", "4a", 0, 0.4783, 0.8132], ["O", "8b", 0.1629, 0.0196, 0.2705], ["O", "8b", 0.1678, 0.2321, 0.7713]], "relaxed_in": "r²SCAN", "starting_structure": "a calculated one from the Alexandria database"}, "ground_state": {"method": "r²SCAN", "program": "our DFT code", "energy_above_hull_meV_per_atom": 96, "magnetic_order": "none"}, "notes_on_the_results": {"notes": ["There are imaginary modes at 6 of the 6 wavevectors that were calculated. The lowest calculated mode is 72i cm⁻¹ at the zone-boundary point q = (1, 0, 0) ≡ (0, 1, 0). It has 68% of its kinetic energy on Bi, 21% on O and 11% on Y. O moves furthest. So the crystal would distort at 0 K, unless zero-point motion prevents it. Heat can make such a structure stable, which harmonic phonons can't show.", "The sums over the modes don't count as values, since they need every mode to be real. With every imaginary mode, which is 2.1% of all, taken as a real one of the same size, the sums over the zone give a mean frequency of 287 cm⁻¹, a zero-point energy of 53.4 meV per atom, and at 298 K an entropy of 23.8 and a heat capacity of 20.8 J/(K·mol of atoms).", "The remaining notes are on the crystal's structure and ground state.", "Without spin–orbit coupling, a wide gap in r²SCAN of an oxide of Bi is typically within about 10% of the measured edge of absorption."]}, "run_times": {"this_property": ["Our DFT code, r²SCAN single point (20 atoms, 128 k-points): 44 s on 4 vCPUs (AMD EPYC).", "Our DFT code, r²SCAN single point, 145 runs: from 14 s (20 atoms, 128 k-points) to 65 s (40 atoms, 64 k-points) on 16 vCPUs (AMD EPYC), summing to 91 min.", "Our DFT code, r²SCAN DFPT permittivity and Born charges with their ground state (20 atoms, 54 k-points, further k-points of its own for the field's response): 19 s on 16 vCPUs (AMD EPYC).", "phonopy, phonon spectrum and thermal properties from given force constants (20 atoms): 5 s on 4 vCPUs (AMD EPYC).", "phonopy, phonon density of states from given force constants (20 atoms): 2 s on 4 vCPUs (AMD EPYC).", "phonopy, phonon dispersion from given force constants (20 atoms): 2 s on 4 vCPUs (AMD EPYC).", "Together these used 24 vCPU-hours."]}}